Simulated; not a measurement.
{"property": "capture of carriers at a defect's level", "host": "silicon", "formula": "Si", "space_group": "Fd-3m", "defect": "S on a site of Si next to a vacancy of Si", "symbol": "S_Si–v_Si", "level": "(+1/0)", "series": ["Capture at the levels of S_Si–v_Si in silicon", "Capture at the (+1/0) level of S_Si in silicon, alone and with a neighbouring defect", "Capture at the (+1/0) level of v_Si in silicon, alone and with a neighbouring defect"], "method": "Every value is calculated by DFT, and not measured, in our plane-wave PAW DFT code. Each is under its method's name: the screened hybrid HSE06; DD-r²SCAN, which is r²SCAN with a share of 1/ε∞ = 0.089 of unscreened exact exchange; the middle-range hybrid HISS; or plain r²SCAN, whose gap is too narrow. The cell has 216 sites, on r²SCAN's lattice, with a shifted 2×2×2 k-mesh and smooth cutoffs centred on 300 eV (HSE06 and HISS) and 330 eV (DD-r²SCAN and r²SCAN). Each charge's start came from a search of many sites, shapes and spins in r²SCAN and HSE06, on an earlier build. HSE06 relaxed those starts. To find two states that a downhill path joins, one charge's structure is then given the other charge and relaxed. Each method relaxed both states at those spins, and followed each along the line through the minima, with closed shells kept unpolarised. Lower electronic states were searched for at both minima's structures, and not at the other points. The points take a looser SCF tolerance than the default, which moved a test's energy by under 0.2 meV. Where the carrier leaves its orbital on the defect, the difference of the two curves is extended as a straight line. Levels have Kumagai and Oba's correction (Phys. Rev. B 89, 195205), and count from that method's own band edges. Cross-sections follow Alkauskas, Yan and Van de Walle (Phys. Rev. B 90, 075202), on each method's anharmonic curves. All take HSE06's electron–phonon coupling with the bands within 26 meV of the edge, uncorrected for the cell's charge, and a point charge's Sommerfeld factor at HSE06's harmonic mean mass. That analysis is by our own code. There is no spin–orbit coupling, dispersion term, vibrational entropy or narrowing of the gap by vibrations.", "lab_check": {"result": "This kind missed most of the marks that were set before it was compared with measurements. Only its levels passed. The figures are HSE06's, mostly for Si, Ge and GaN, and no gate oxide or silicon nitride was checked.", "levels": "Passed in HSE06 and DD-r²SCAN, and missed in the other two. 55 of 57 were found, and missed by 0.13 eV on average (10% of the gap), and by up to 0.67. DD-r²SCAN's missed by 0.13, HISS's by 0.18 and r²SCAN's by 0.28. Differences within a host missed by 0.14 eV, which is 90% of their mean size, though those over 0.2 eV had the right sign in 93% of pairs. The only three in oxides (Ga₂O₃ and ZnO) were all about 0.4 eV too shallow (34 to 71% of their depth). HSE06's gaps of GaN and AlN are 8% too narrow, and the other hybrids' 5 to 16% too wide. Oxides' gaps may be further off.", "relaxation_energies": "Missed. 20 were too large by 0.17 eV on average (53% of the measured mean), as an offset and not a factor, and the other hybrids' were larger still. In GaN about 0.07 eV of that comes from how the measured ones are defined. Changes within a host were good to 28%, and those over 0.1 eV had the right sign in 96% of pairs. Ten phonon energies were 37% too low, largely as they leave out the ions beyond the cell.", "light": "Missed. All 16 energies were too low, by 0.45 eV on average (17%; DD-r²SCAN's missed by 12% and HISS's by 11%) and by up to 1.3 in ZnO, though changes over 0.2 eV within a host all had the right sign. Ten widths in GaN were within 11% on average, but their order was unreliable.", "cross_sections": "Missed badly. 30 of 44 got a value. The 16 that release under three times their relaxation energy were off by a median factor of 10, and by up to 10⁵. The other 14 were off by a median factor of about 6,000, and by up to 10¹⁰ or more, nearly all too low, as were all 7 at attractive centres.", "barriers": "Missed. The cross-sections' own had a value for only 11, which missed by 0.02 eV on average, or as much as their size. Of the 16 classical barriers on the curves, 8 were under 0.1 eV, and the rest were 0.12 to 2.3 eV. So a high barrier or a small cross-section here doesn't show that the real capture is slow."}, "known_error": "A random sample, of 69 levels of 25 defects, was repeated in HSE06 in a cell about twice as large, at one k-point. In gaps over 2 eV the levels moved by 0.3% of the gap on average, the relaxation energies by 1.5% of their mean and the barriers by 5% of theirs. In narrower gaps those were 1.3%, 7% and 27%, the last mostly in a few cases. Cross-sections typically moved under twofold, but at worst by over 10⁵ (in Ge). By the later, fuller set of those repeats, about one in nine distances between the minima, and one in seven Huang–Rhys factors, moved by 10% or more. Searching 26 crossings in all coordinates changed their barriers by about 20% of their mean, and lowered 5 by over 0.1 eV. In a small cell, VASP's HSE06 repeated 172 sums of the two relaxation energies to 0.3% of their mean in the wider gaps, and to 0.5% in the narrower. In one more it ended in another electronic state, and was 55% higher. A barrier that rests on an extended curve is rough. Searching 61 defects again, with three times the random moves, found a lower state at 7 of their 183 stable charges (4%).", "definitions": "Q is the mass-weighted distance along the straight line from the higher charge's minimum (x = 0) to the lower's (x = 1). A charge's relaxation energy is its energy at the other's structure above its own minimum. Its phonon energy is from the cell's curvature along Q about that minimum, and its Huang–Rhys factor counts the phonons in its relaxation. A barrier on the curves is the least classical energy at which the two states meet, with the carrier at its band's edge. Tunnelling or a crossing off the line can make a real activation energy far lower, and a repulsive centre's field adds to it. Marcus's is (released − λ)²/4λ, for the mean relaxation energy λ, where the two are within twofold. A capture is inverted if it releases more than the final charge's relaxation energy. Light's energies are vertical ones, between the level and that band's edge. They're given where they lie in the gap and both charges keep the carrier on the defect, and don't show that it glows. A width is at half height, for a Gaussian. It takes one vibration along the line for all those in the cell, and so is narrower than they would give wherever soft and stiff ones both take part. A cross-section is for direct capture by many phonons alone, into one final structure, and is the coefficient over √(3kT/m), with the density-of-states mass. It leaves out capture through excited or hydrogen-like states, other vibrations, Auger capture and light, so a real one can be far larger. The carrier is taken to be in its band, though many oxides trap holes by themselves. A host's atom between the sites, with an empty site beside it, has sometimes just swung aside by about 1 Å, with its bonds whole. A small v is a vacancy.", "notes_with_values_in_HSE06_unless_they_name_another_method": ["Some of these results are doubtful; see the notes after them."], "band_gap_eV": {"HSE06": 1.14, "DD-r²SCAN": 1.15, "HISS": 1.42, "r²SCAN": 0.77}, "level_above_valence_band_eV": {"HSE06": 0.57, "DD-r²SCAN": 0.6, "HISS": 0.91, "r²SCAN": 0.37}, "distance_between_the_minima_u½Å": {"HSE06": 4.2, "DD-r²SCAN": 4.06, "HISS": 4.2, "r²SCAN": 3.94}, "longest_move_of_an_atom_Å": {"HSE06": 0.42, "DD-r²SCAN": 0.41, "HISS": 0.44, "r²SCAN": 0.4}, "states": [{"charge": 1, "net_spin_μB": 1, "structure_in_HSE06": "One S lies on a 4-fold site of Si, with 3 Si at 2.31 to 2.32 Å. A 4-fold site of Si is empty, 2.52 Å from the S.", "relaxation_energy_eV": {"HSE06": 0.29, "DD-r²SCAN": 0.29, "HISS": 0.41, "r²SCAN": 0.23}, "phonon_energy_meV": {"HSE06": 16, "DD-r²SCAN": 16, "HISS": 18, "r²SCAN": 16}, "Huang_Rhys_factor": {"HSE06": 18.0, "DD-r²SCAN": 18.0, "HISS": 23.0, "r²SCAN": 15.0}}, {"charge": 0, "net_spin_μB": 0, "structure_in_HSE06": "One S lies on a 4-fold site of Si, with 3 Si at 2.30 to 2.31 Å. A 4-fold site of Si is empty, 2.53 Å from the S.", "relaxation_energy_eV": {"HSE06": 0.27, "DD-r²SCAN": 0.27, "HISS": 0.25, "r²SCAN": 0.23}, "phonon_energy_meV": {"HSE06": 16, "DD-r²SCAN": 15, "HISS": 15, "r²SCAN": 15}, "Huang_Rhys_factor": {"HSE06": 17.0, "DD-r²SCAN": 18.0, "HISS": 17.0, "r²SCAN": 15.0}}], "electron_capture": {"reaction": "S_Si–v_Si(+1) + e⁻ → S_Si–v_Si(0)", "centre": "attractive", "energy_released_eV": {"HSE06": 0.57, "DD-r²SCAN": 0.55, "HISS": 0.51, "r²SCAN": 0.41}, "barrier_rests_on_an_extended_curve_in": "r²SCAN", "barrier_on_the_curves_eV": {"HSE06": "not found, as the level stops moving", "DD-r²SCAN": "not found, as the level stops moving", "HISS": "not found, as the level stops moving", "r²SCAN": 0.05}, "Marcus's_barrier_eV": {"HSE06": 0.07, "DD-r²SCAN": 0.06, "HISS": 0.02, "r²SCAN": 0.03}, "emitted_light_eV": {"HSE06": 0.29, "DD-r²SCAN": 0.28, "HISS": 0.25, "r²SCAN": 0.18}, "its_width_at_0_K_eV": {"HSE06": 0.07, "DD-r²SCAN": 0.06, "HISS": 0.07}, "absorbed_light_that_frees_the_carrier_eV": {"HSE06": 0.86, "DD-r²SCAN": 0.84, "HISS": 0.92, "r²SCAN": 0.64}, "doubts_on_the_cross_section": "An attractive centre often captures much faster through its hydrogen-like states.", "direct_multiphonon_cross_section_at_300_K_cm²": {"r²SCAN": 1.3e-13}, "in_HSE06": {"coupling_eV_per_u½Å": 0.02, "coupling_taken_at": "S_Si–v_Si(0)", "Sommerfeld_factor_at_300_K": 7.4}}, "hole_capture": {"reaction": "S_Si–v_Si(0) + h⁺ → S_Si–v_Si(+1)", "centre": "neutral", "energy_released_eV": {"HSE06": 0.57, "DD-r²SCAN": 0.6, "HISS": 0.91, "r²SCAN": 0.37}, "barrier_rests_on_an_extended_curve_in": "r²SCAN", "barrier_on_the_curves_eV": {"HSE06": "not found, as the level stops moving", "DD-r²SCAN": "not found, as the level stops moving", "HISS": "not found, as the level stops moving", "r²SCAN": 0.08}, "Marcus's_barrier_eV": {"HSE06": 0.07, "DD-r²SCAN": 0.09, "HISS": 0.25, "r²SCAN": 0.02}, "emitted_light_eV": {"HSE06": 0.28, "DD-r²SCAN": 0.31, "HISS": 0.5, "r²SCAN": 0.13}, "its_width_at_0_K_eV": {"HSE06": 0.08, "DD-r²SCAN": 0.09, "HISS": 0.11, "r²SCAN": 0.08}, "absorbed_light_that_frees_the_carrier_eV": {"HSE06": 0.85, "DD-r²SCAN": 0.87, "HISS": 1.17, "r²SCAN": 0.59}, "direct_multiphonon_cross_section_at_300_K_cm²": {"r²SCAN": 1.2e-15}, "in_HSE06": {"coupling_eV_per_u½Å": 0.024, "coupling_taken_at": "S_Si–v_Si(0)", "Sommerfeld_factor_at_300_K": 1.0}}, "agreement_between_methods": {"the_level_lies": {"in the gap's upper half": "HSE06, DD-r²SCAN and HISS", "in the gap's lower half": "r²SCAN"}, "the_electron's_capture_is": {"inverted": "HSE06, DD-r²SCAN, HISS and r²SCAN"}, "the_hole's_capture_is": {"inverted": "HSE06, DD-r²SCAN, HISS and r²SCAN"}, "range_of_λ_among_the_hybrids_as_percent_of_its_mean": 17}, "atoms_in_HSE06": {"orbital_that_takes_the_carrier": "By Löwdin's projections at x = 0.5 and one k-point, which can make like atoms differ, it has 40% on Si6 (mostly p) and 11% on Si2 (mostly p), and 14% on the half of the atoms that is furthest from the defect.", "bonds_and_near_distances_that_change_most_Å_from_+1_to_0": ["Si6–Si1 3.668 → 2.850", "Si6–S1 4.050 → 3.857", "Si1–S1 3.821 → 3.630", "Si1–Si9 2.375 → 2.520", "Si6–Si10 2.338 → 2.450", "Si12–Si10 2.364 → 2.415", "Si11–Si9 2.379 → 2.428", "Si1–Si7 2.486 → 2.522", "Si2–Si8 2.486 → 2.452"], "shortest_distances_between_a_vacancy's_neighbours_Å": ["Si–Si 2.93 → 2.84 (3.85 in the perfect crystal)", "Si–Si 3.67 → 2.85 (3.85 in the perfect crystal)", "Si–Si 3.67 → 3.56 (3.85 in the perfect crystal)", "Si–S 3.82 → 3.63 (3.85 in the perfect crystal)", "Si–S 3.82 → 3.86 (3.85 in the perfect crystal)", "Si–S 4.05 → 3.86 (3.85 in the perfect crystal)"], "columns": "atom | place at x = 0, in Å from the defect's middle | move to x = 1, in Å | moments at x = 0 and 1, in μB", "nearest_atoms": ["S1 | 0.73 0.73 -0.73 | 0.01 0.01 0.00 | 0.01 0.00", "Si1 | 0.28 -1.79 2.11 | -0.26 0.01 -0.32 | 0.04 0.00", "Si2 | -1.79 0.28 2.11 | -0.01 0.09 0.04 | 0.04 0.00", "Si3 | 2.03 -0.66 -2.04 | 0.00 -0.02 0.00 | 0.00 0.00", "Si4 | -0.66 2.03 -2.04 | 0.01 0.01 0.01 | 0.00 0.00", "Si5 | 2.03 2.03 0.67 | -0.01 0.01 0.01 | 0.00 0.00", "Si6 | -2.14 -2.14 -0.63 | 0.33 -0.01 0.26 | 0.47 0.00", "Si7 | 1.78 -3.25 0.76 | -0.02 -0.03 -0.02 | 0.00 0.00", "Si8 | -3.25 1.78 0.76 | -0.01 0.04 0.05 | 0.00 0.00", "Si9 | 1.92 -0.70 3.44 | -0.16 -0.04 -0.15 | 0.02 0.00", "Si10 | -3.44 -0.75 -1.99 | 0.17 -0.06 0.17 | 0.05 0.00", "Si11 | 3.32 -2.07 4.79 | -0.08 0.03 -0.08 | 0.01 0.00", "Si12 | -4.81 -2.10 -3.36 | 0.10 0.01 0.10 | 0.04 0.00"]}, "curves_in_HSE06": {"columns": "x | Q in u½Å | the cell's energy in eV above its own minimum, of S_Si–v_Si(+1) | of S_Si–v_Si(0). Brackets mark a point that the curve leaves out, as one charge's electrons are changing their state there or before it, and a dash one that wasn't obtained.", "points": ["-1.85 | -7.76 | 2.596 | (3.081)", "-1.38 | -5.79 | 1.405 | 1.848", "-0.94 | -3.93 | 0.617 | 1.017", "-0.54 | -2.29 | 0.196 | 0.557", "0.00 | 0.00 | 0.000 | 0.273", "0.25 | 1.05 | 0.032 | 0.182", "0.50 | 2.10 | 0.108 | 0.094", "0.75 | 3.15 | 0.201 | 0.028", "1.00 | 4.20 | 0.295 | 0.000", "1.58 | 6.63 | 0.800 | 0.360", "1.71 | 7.17 | 1.085 | 0.630", "1.93 | 8.12 | 1.956 | 1.484", "2.11 | 8.88 | 3.183 | 2.703"]}, "host_crystal": {"primitive_cell_Å": ["0.0000 2.7221 -2.7221", "-2.7221 -2.7221 0.0000", "0.0000 2.7221 2.7221"], "supercell_matrix": [[-3, -6, -3], [-3, 0, 3], [-3, 0, -3]], "nearest_image_Å": 16.3, "means_over_directions_in_HSE06": {"optical_permittivity": 11.22, "static_permittivity": 11.2}, "masses_of_one_band_and_valley_in_HSE06": {"electron": {"density_of_states": 0.32, "harmonic_mean": 0.26}, "hole": {"density_of_states": 0.57, "harmonic_mean": 0.22}}}, "notes_on_the_results": {"notes_with_values_in_HSE06_unless_they_name_another_method": ["In the search for starts S_Si–v_Si(0) had another spin within 0.1 eV, so its spin is undecided.", "In r²SCAN the search's lowest S_Si–v_Si(0) had a net spin of 2 μB, but that method's values here are at HSE06's spin.", "At the other charge's structure S_Si–v_Si(0) has a lower electronic state than the one whose values are given: by 0.11 eV in DD-r²SCAN (net spin 2 μB) and 0.05 eV in r²SCAN (net spin 2 μB).", "In HSE06, DD-r²SCAN and HISS the level stops moving along the line before it reaches the conduction band. An excited state, which an extended curve may follow, or other motions could still take it there, so this doesn't show that electrons are captured slowly.", "In HSE06, DD-r²SCAN and HISS the level stops moving along the line before it reaches the valence band. An excited state, which an extended curve may follow, or other motions could still take it there, so this doesn't show that holes are captured slowly.", "In HSE06, DD-r²SCAN and HISS the carrier moves to other atoms on the way to the valence band, and the curves follow it. Its first orbital might still reach the band.", "In r²SCAN the carrier changes its orbital on the defect between the minima. The curves keep to one orbital, so barriers beyond that change are less sure."]}, "run_times": ["HSE06 relaxation and search for lower electronic states in our DFT code, 3 runs (215 atoms): 24 to 49 s each on one H200.", "HSE06 in our DFT code: both charges' relaxations, the points of both curves, and the searches for lower electronic states (215 atoms): 281 s on one H200.", "HSE06 relaxation of the perfect supercell, and band edges in the primitive cell, in our DFT code (216 atoms): 23 s on one H200.", "HSE06 electron–phonon couplings with the band edges in our DFT code (215 atoms): 198 s on one H200.", "DD-r²SCAN in our DFT code: both charges' relaxations, the points of both curves, and the searches for lower electronic states (215 atoms): 534 s on one H200.", "DD-r²SCAN relaxation of the perfect supercell, and band edges in the primitive cell, in our DFT code (216 atoms): 18 s on one H200.", "HISS in our DFT code: both charges' relaxations, the points of both curves, and the searches for lower electronic states (215 atoms): 279 s on one H200.", "HISS relaxation of the perfect supercell, and band edges in the primitive cell, in our DFT code (216 atoms): 29 s on one H100.", "r²SCAN in our DFT code: both charges' relaxations, the points of both curves, and the searches for lower electronic states (215 atoms): 2,384 s on 32 vCPUs (Intel Xeon).", "r²SCAN relaxation of the perfect supercell, and band edges in the primitive cell, in our DFT code (216 atoms): 31 s on 32 vCPUs (AMD EPYC)."]}